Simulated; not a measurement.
{"formula": "Eu2TeI2", "space_group": "P-3m1", "property": "relaxed structure and formation energy", "method": {"name": "r²SCAN+rVV10", "program": "our DFT code", "known_error": "On layered crystals in our tests, it missed measured formation enthalpies by 0.08 eV per atom and volumes by 1.9% on average. Its competing phases and elements may have used any of our builds. Put on one zero, their energies agreed within 0.13 meV per atom in nine of ten, but about one magnetic run in fifty ended in another state."}, "notes": ["A learned potential took the relaxation's first steps, and DFT finished it. No distortion of lower symmetry was looked for, except any that an order of spins or orbitals brings, so the crystal may be unstable against one.", "The values with spin–orbit coupling rest on a further run, with no atom moved and the spins started along c. All the others leave it out. In our tests on six compounds, our DFT code and VASP differed by 0.01 eV per atom on average in the coupling's effect on the formation energy.", "The hull is built from a list of measured and predicted phases of these elements, in the same method. Most of those were relaxed by a learned potential and then loosely by DFT, which in a few left the potential's cell as it was.", "r²SCAN can make the volume of a compound of divalent Eu 5% too small.", "Its two gaps alone don't show whether spin–orbit coupling has inverted the bands.", "With spin–orbit coupling a gap in r²SCAN+rVV10 is usually too narrow, unless the bands are inverted, so it needn't be nearer the real one than the gap without.", "r²SCAN+rVV10 can choose the wrong magnetic order, or give one to a crystal that really has none."], "caution": "Some of these results are doubtful; see the notes after them.", "structure": {"cell": {"a": 4.624, "c": 10.78}, "sites": [["Eu", "2d", "1/3", "2/3", 0.1752], ["Te", "1a", 0, 0, 0], ["I", "2d", "1/3", "2/3", 0.6563]], "relaxed_in": "r²SCAN+rVV10", "before_relaxation": {"source": "a calculated one, made by putting other elements into a structure from the Materials Project or the Crystallography Open Database and relaxing it with the learned potential PET-OMat", "space_group": "P-3m1", "cell": {"a": 4.694, "c": 11.517}, "sites": [["Eu", "2d", "1/3", "2/3", 0.164], ["Te", "1a", 0, 0, 0], ["I", "2d", "1/3", "2/3", 0.6794]]}}, "values": {"formation_energy_eV_per_atom": -1.893, "energy_above_hull_meV_per_atom": 10, "cohesive_energy_eV_per_atom": 3.93, "band_gap_eV": 0.26, "gap_is_direct": false, "least_direct_gap_eV": 0.36, "density_g_per_cm3": 5.7, "volume_Å3_per_atom": 39.92, "magnetic_order": "ferromagnetic", "kind_of_order_is_decided_in_this_method": false, "net_moment_μB_per_formula_unit": 14.0, "formation_energy_with_spin_orbit_eV_per_atom": -1.875, "band_gap_with_spin_orbit_eV": 0.09, "dimensions_of_bonding": 2, "is_polar": false, "nearest_neighbours_Å": {"Eu–I": 3.23, "Eu–Te": 3.27}, "neighbours": {"Eu": "3 I at 3.23 Å and 3 Te at 3.27 Å [EuI₃Te₃ octahedron]", "Te": "6 Eu at 3.27 Å", "I": "3 Eu at 3.23 Å"}, "lowest_mixture_of_other_formulas": [{"formula": "EuI2", "space_group": "Pnma", "share_of_atoms": 0.6, "formation_energy_eV_per_atom": -1.856, "structure_is_from": "the Materials Project"}, {"formula": "EuTe", "space_group": "Fm-3m", "share_of_atoms": 0.4, "formation_energy_eV_per_atom": -1.973, "structure_is_from": "the Materials Project"}], "energy_above_that_mixture_meV_per_atom": 10}, "notes_on_the_results": {"notes": ["Through its 3 Te and 3 I, Eu shares edges with 9 Eu, and corners with 3 Eu (Eu–Te–Eu 180°).", "The strongest bonds, judged by their lengths, form layers, and the shortest contact between those is I–I at 4.30 Å.", "The formation energy is relative to distorted bcc Eu (antiferromagnetic in r²SCAN+rVV10), trigonal Te and solid I₂.", "Another structure of this formula, one built by analogy with a form of La₂TeI₂, in space group R-3m, is level with the crystal, and has nearly the same volume.", "The magnetic order is undecided, since the lowest states are too close to rank with confidence.", "The gap depends on the order: in r²SCAN+rVV10 and on the same k-points, another state, with opposed spins and no net moment, has a gap that is 0.09 eV wider.", "The band gap is indirect, from Γ to M. Both edges of the gap belong to the majority spin. The least direct gap within one spin lies at M. r²SCAN puts europium's filled 4f states too high, so the real gap may be much wider than r²SCAN's."]}, "run_times": {"relaxation_and_ground_state": ["Our DFT code, r²SCAN+rVV10 single point, 12 runs (spin-polarised): from 11 s (5 atoms, 81 k-points, light settings) to 31 s (10 atoms, 36 k-points, light settings) on 4 vCPUs (Intel Xeon), summing to 4.2 min.", "Our DFT code, r²SCAN+rVV10 single point (20 atoms, 48 k-points, spin-polarised, light settings): 15 s on 16 vCPUs (Intel Xeon).", "Our DFT code, r²SCAN+rVV10 relaxation, 5 runs (spin-polarised): from 5 s (5 atoms, 243 k-points, 2 steps) to 30 s (5 atoms, 144 k-points, 7 steps) on 16 vCPUs, summing to 72 s.", "Our DFT code, r²SCAN+rVV10 single point with band energies (5 atoms, 256 k-points, bands at 69 k-points, spin-polarised): 15 s on 16 vCPUs (Intel Xeon).", "Our DFT code, r²SCAN+rVV10 single point with band energies, 2 runs (5 atoms, spin-polarised): 20 s (81 k-points, bands at 11 k-points) and 29 s (256 k-points, bands at 8 k-points) on 4 vCPUs (Intel Xeon).", "Our DFT code, r²SCAN+rVV10+SOC single point with band energies, 2 runs (5 atoms, 81 k-points): 13 s (with a search for the band edges over many further k-points) and 16 s (bands at 11 k-points) on 16 vCPUs (Intel Xeon).", "Together these used 55 vCPU-minutes."]}}